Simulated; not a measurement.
{"formula": "Zn4TeSe3", "space_group": "R3m", "property": "point defect", "of": {"defect": "N on Te's site"}, "method": {"name": "HSE06 supercell at one k-point, with the atoms held where r²SCAN+rVV10 left them after a search in PBEsol, and corrected for its size", "program": "VASP 6.6.1, with our DFT code for the band gap and the permittivities, and pydefect 0.10.1 for the correction", "known_error": "Only two deep acceptors' levels were checked, which were 0.06 and 0.13 eV deeper than measured."}, "notes": ["Charges from +1 to −1 were calculated, in a supercell of 56 atoms whose images lie 10.8 Å apart. There, at one mean-value k-point, away from Γ, VASP relaxed six defect structures with PBEsol, and then, with r²SCAN+rVV10, the best at each charge that the defect held. A relaxation stops, often at its first step in the second functional, once it is predicted to gain under 4 meV more in the first or 8 meV in the second, and that gain is counted. One that runs out of steps may have up to 50 meV left. The size correction (after Kumagai and Oba) uses a static permittivity of 9.6 to 9.8 by axis.", "Only the nearest neighbours are listed, so longer bonds may be left out.", "A shallow level's depth isn't the hybrid's own, since the model takes its mass and permittivity from the study in r²SCAN.", "The remaining notes are on the crystal's structure and ground state.", "Without spin–orbit coupling, a narrow gap in r²SCAN+rVV10 of a compound of Sb, Te, Hg or Tl can be too wide as well as too narrow.", "With spin–orbit coupling a gap in r²SCAN+rVV10 is usually too narrow, so it needn't be nearer the real one than the gap without."], "values": {"host_band_gap_eV": 1.52, "stable_charges": [0, -1], "transition_levels": [{"charges": "0/-1", "above_valence_band_eV": 0.08, "below_conduction_band_eV": 1.44, "kind": "shallow acceptor"}]}, "structure": {"cell": {"a": 4.07, "c": 39.843}, "sites": [["Zn", "3a", 0, 0, 0], ["Zn", "3a", 0, 0, 0.2418], ["Zn", "3a", 0, 0, 0.4943], ["Zn", "3a", 0, 0, 0.7469], ["Te", "3a", 0, 0, 0.3077], ["Se", "3a", 0, 0, 0.061], ["Se", "3a", 0, 0, 0.5557], ["Se", "3a", 0, 0, 0.8083]], "relaxed_in": "r²SCAN+rVV10", "starting_structure": "a calculated one from the Alexandria database"}, "ground_state": {"method": "r²SCAN+rVV10", "program": "our DFT code", "energy_above_hull_meV_per_atom": 23, "magnetic_order": "none"}, "notes_on_the_results": {"notes": ["VASP then ran HSE06 on two of the defect's structures and on the perfect cell, with the atoms held. Those are the states that were stable in r²SCAN or might become so, and the hybrid hasn't tested any other charge. The valence-band top is the perfect cell's highest level, moved by r²SCAN's step from its k-point to the true top, and the gap of 1.5 eV is HSE06's by our DFT code. These values leave out spin–orbit coupling, which narrows the ground state's gap by 0.27 eV.", "As the Fermi level rises through the gap, the defect's charge goes from 0 to −1. (0/−1) is shallow: no deeper state of its hole was found, and a hydrogen-like model with a calculated band mass of 0.57 free-electron masses binds it by roughly 0.081 eV. No positive state was found to be stable in the gap.", "Counting from the valence-band top, the study from r²SCAN+rVV10's energies, in the same gap, has (0/−1) shallow, about 0.081 eV from the valence-band top by a hydrogen-like model.", "At a charge of −1, it has 4 Zn at 1.95 to 1.98 Å, where Te had 4 Zn at 2.56 to 2.63 Å."]}, "run_times": {"this_property": ["Our DFT code, r²SCAN single point, 2 runs (8 atoms): 8 s (64 k-points) and 9 s (256 k-points) on 4 vCPUs.", "Our DFT code, r²SCAN single point with band energies, 3 runs (8 atoms): from 7 s (64 k-points, bands at 3 k-points) to 22 s (64 k-points, bands at 48 k-points) on 4 vCPUs, summing to 36 s.", "Our DFT code, HSE06 single point (8 atoms, 100 k-points): 50 s on 16 vCPUs (AMD EPYC).", "Our DFT code, r²SCAN DFPT Γ-point phonons, permittivity and Born charges with their ground state (8 atoms, 128 k-points, 432-point k-mesh for the density and further k-points of its own for the field's response): 63 s on 16 vCPUs (AMD EPYC).", "pydefect, finite-size charge corrections, 7 runs: 1 to 3 s each on 4 vCPUs (AMD EPYC), summing to 18 s.", "Its runs, timed or not, include those on the perfect crystal, and the semilocal search for the defect's structures."]}}